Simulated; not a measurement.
{"title": "A matched pair for the selective deposition of Ru: Ru(EtCp)₂, with SiMe₃(NMe₂) as the inhibitor, on NiSi(010) and on SiOCH", "precursor": "Ru(EtCp)₂ [bis(ethylcyclopentadienyl)ruthenium]", "inhibitor": "SiMe₃(NMe₂) [(dimethylamino)trimethylsilane]", "co-reactant": "H₂ [hydrogen]", "series": ["Selective deposition: Ru(EtCp)₂ [bis(ethylcyclopentadienyl)ruthenium], after SiMe₃(NMe₂) [(dimethylamino)trimethylsilane], on two surfaces. The first is each member in turn, and the second is methylated amorphous SiO₂ (a model of SiOCH), with 2.8 Si–CH₃ and 1.4 OH per nm²"], "method": "Plane-wave PAW DFT, on periodic slabs. Learned potentials quenched any glass and proposed the poses and paths, and r²SCAN+rVV10 refined the lowest, so it gives the structures, bond lengths and charges. The other functionals' energies are single points on those structures, with hybrids only where the slab has a gap. A lower pose or path may exist, and only a few sorts of first reaction were searched. On a layer those were up to three sorts at what is left of the surface, and one attack on the inhibitor.", "known_errors": "Such calculations failed our test of whether they predict a measured selectivity. A kinetic rule, which we fixed beforehand, turned their energies into a call of growth on one surface, on the other, or with no selectivity. It was right for 22 of 50 published cases (44%), where always saying “no selectivity” is right for 25. Of the 25 selective cases it got 6 and had 3 backwards, and it called 9 of the other 25 selective. Where all the functionals agreed it was right for 19 of 38. On 24 further cases it got 11, as does that same guess. This tests the slabs, the energies and that rule together, and says nothing of any one energy's accuracy. The simpler comparisons of rates that are given here weren't tested themselves, and neither they nor the methods' agreement should be read as a forecast of whether or where a film grows. Each surface is one small, ideal patch, which is taken to stay as it is. A rate is that of the most reactive site that was found, however scarce, so a face with few such sites can seem as reactive as one with many. Steps, grain boundaries, dirt, later reactions, the precursor's decomposition in the gas and the growth of nuclei are left out, so a ratio of first steps' rates isn't a film's selectivity. This method's transition states missed our check against measurements: r²SCAN+rVV10 put 18 of 19, mostly of small molecules on silicon and metals, lower against the gas than experiments do, and was off by 0.38 eV on average (76% of their mean size, or 3.7 decades in a rate at 250 °C), and rev-vdW-DF2 by 0.30 eV (59%). A second check judged r²SCAN+rVV10's mean errors by pass marks that we fixed beforehand. Its measurements are mostly of small molecules, and its desorptions mostly of weakly bound ones, near 200 K. The 55 free-energy barriers to desorption from metals were 22% off, mostly too high, which passes, but is no better than guessing one value for all (rev-vdW-DF2 was 30% off, mostly too low, and misses). Without Au and Ag r²SCAN+rVV10's error is 32%, which would miss. The 31 on bare oxides and graphite were 18% off, which passes (rev-vdW-DF2 was 29% off, and misses). The 20 prefactors of desorption were 1.5 decades off, mostly too high, which only just passes, but is no better than guessing one value for all. The 16 free-energy barriers to a first reaction on metals were 26% off, mostly too low, which misses (rev-vdW-DF2 was 26% off, mostly too low, and misses). The 14 free-energy barriers to a layer's decomposition on metals were 51% off, mostly too high, which misses, and is no better than guessing one value for all (rev-vdW-DF2 was 50% off, and misses). The worst was four times too high, in a perfect layer that left its fragments no free site, and 3 more layers gave no value. The 10 chances that a precursor reacts at a collision were 4.2 decades off, too high in 8, which misses, and is no better than guessing one value for all (rev-vdW-DF2 was 4.0 decades off, too high in 8, and misses). About half of those references are our estimates from the dose that saturates a face, whereas the calculation is for its best site. The 12 chances that H₂ or CH₄ reacts at a collision with a metal were 1.6 decades off, too high in 12, which passes (rev-vdW-DF2 was 1.0 decades off, too high in 10, and passes). The 43 full layers' densities were 27% off, which misses. On metals the outcome was right for 42 of 43 molecules that react on heating, and 18 of 27 that leave whole, which misses. Another 5 of its slowest cases hadn't ended. No rate was checked for a precursor of Mo, Ru or Hf, on a native oxide, or for any precursor on a layer. The NiSi(010) slab isn't in its lowest form. The values here count from the slab as it was prepared, unless they say otherwise. We didn't test whether a state has taken a lower form. The SiOCH slab may not be in its lowest form. ", "definitions": "Energies are electronic ones, in eV, with no zero-point term. A binding energy, a top and a reaction energy count from the surface and the molecule apart, and are negative where they lie lower. A reaction's top is its highest saddle, or what stands in for one, and its products may lie higher still. Its barrier is that top above the whole molecule's bound state, as it's given. No barrier was searched between that state and the gas or a path's start, so the desorption barrier is taken as the binding's size. A reaction's values are those of the site where its path was followed, and its product may lie lower at another. A table of the fastest reaction's rates takes each method's own fastest at each temperature. But on a layer each reaction's way in from the gas was followed too, and gives the top where it's the harder step. A layer's loss counts from the intact layer, with any co-reactant apart. It's that of one of the better-held molecules, so a weaker one may go sooner, and the last ones later. A method that has no value for it is given r²SCAN+rVV10's in the fates. Those and the uptakes are a freshly dosed layer's, before any co-reactant. A star marks what is bound to the surface, and ·H a molecule or ligand that has taken up a hydrogen.", "rates": {"about": "Rates are by transition-state theory, from each named method's energies on r²SCAN+rVV10's structures, with a value for each temperature. The spread is the range of the methods' logarithms. rev-vdW-DF2 and optB88-vdW are close kin, so their agreement shows little. Gases are ideal, with their translation, rigid rotation, symmetry number and spin. Calculated vibrations are r²SCAN+rVV10's harmonic ones, of the whole molecule and of the surface's light atoms that it engages. A small imaginary one counts as real, and any under 50 cm⁻¹ is raised to that. Estimated vibrations come from a rule of ours, which turns a gas's rigid motions into soft vibrations and is fitted to calculated ones, so their prefactors are only typical ones. On 919 calculated states, most of them outside that fit, it misses the free energy's thermal part by 12% on average (about 13-fold in a rate at 280 °C), and by far more with bulky ligands, so it's shifted to match a like calculated state where there is one. For a bulky precursor that is bonded or reacting on an insulator's layer, that shift instead comes from fits of ours to how tightly its structure is held, made on about 4,000 calculated states. With each face left out in turn, they miss those states' thermal part by 5% on average (about threefold in a rate at 250 °C). They're less sure in the most crowded states, and at a top that is no saddle. On a conductor's layer the same fits are used, and are less sure, since they were made on insulators. They're corrected there by half of their mean miss on the clean face, for that precursor or else for others. Every site is taken to cover 0.2 nm², to match the calculated one, to ignore its neighbours and to trap each molecule that strikes it while it's empty. Desorption follows from that by detailed balance. “At once” marks a constant over kT/h, about 10¹³ s⁻¹, where this theory fails and no spread is given. A reaction's rate is how fast an unreacted site is converted for good, if that were its only reaction. A product can fall back until its by-product leaves, or until a further step uses it up, which is assumed to take a second. Only the time that a site spends unreacted is counted, so a rate can exceed that step's. A layer's group that leaves as a molecule counts as lost only once it's in the gas. An H atom that splits off an arriving molecule on a metal is assumed not to return. The rate includes the wait for a molecule, so it can't exceed the collisions, and methods that all reach that limit may still differ on the barrier. Tunnelling, other conformers and a weakly bound molecule's free gliding are left out, so the spread isn't the whole error. These are single steps on an ideal face, and not rates of growth.", "celsius": [150, 250, 350], "pressures_Pa": {"precursor": 10, "inhibitor": 100, "co-reactant": 100}}, "surfaces": {"NiSi(010)": {"is": "bare NiSi(010), in the setting Pnma, whose b is the shortest axis", "note": "This five-layer slab takes a (1×2) distortion of up to 0.5 Å, which is calculated and not a measured one, and an adsorbate can change it.", "work_function_eV": {"r²SCAN+rVV10": 4.78}}, "SiOCH": {"is": "methylated amorphous SiO₂ (a model of SiOCH), with 2.8 Si–CH₃ and 1.4 OH per nm²", "note": "This is one patch of 1.5 nm² of one glass, whose sites differ from each other and from other patches'. It has strained small rings, and hollows about 5 Å deep. Its methyls are all on top, where a real low-k film also has them inside, and often pores.", "slab's_band_edges_from_the_vacuum_eV": {"r²SCAN+rVV10": {"highest_filled": -7.73, "lowest_empty": -1.43}, "HSE06-D3(BJ)": {"highest_filled": -8.57, "lowest_empty": -1.24}}}}, "precursor_on_the_clean_surfaces": {"NiSi(010)": {"cell": "1.13 nm², 80 atoms before the gas, 3×3 k-points and 510 eV", "doubts": ["Some of these results are doubtful; see the notes after them."], "whole_molecule": {"held_by": "2 bonds between its Ru and the face's Si, 1 bond between its C and the face's Si and 3 bonds between its C and the face's Ni", "shortest_distances_Å": {"its Ru to the face's Si": 2.36, "its C to the face's Si": 1.89, "its C to the face's Ni": 2.11}, "its_most_stretched_bond": "Ru–C, by 97%", "bader_charge_of_the_bound_molecule_e": -1.13, "binding_energy_eV": {"r²SCAN+rVV10": -2.3, "rev-vdW-DF2": -1.96, "optB88-vdW": -1.98, "spread": "0.34 eV (15%)"}, "vibrations": "calculated"}, "fastest_reaction_by_r²SCAN+rVV10_at_250_C": {"equation": "Ru(EtCp)₂ → Ru(EtCp)* + EtCp*", "doubts": ["Some of these results are doubtful; see the notes after them."], "sort": "scission of its Ru–EtCp bond", "lengths_at_its_top_Å": {"Ru–C, parting": 4.73}, "bader_charge_of_the_gas's_atoms_at_its_end_e": -1.01, "reaction_energy_eV": {"r²SCAN+rVV10": -3.24, "rev-vdW-DF2": -2.86, "optB88-vdW": -2.87, "spread": "0.38 eV (12%)"}, "vibrations": "calculated", "log10_prefactor_per_second_at_250_C": 13.4, "notes_on_the_results": {"doubts": ["One of its bonds parts where no saddle was located, so its saddle is that of another stage.", "On its path the molecule comes near its periodic image, so the values include that contact."]}}, "other_reactions": [{"equation": "Ru(EtCp)₂ → C₁₄H₁₇Ru* + H*, by C–H scission", "doubts": ["Some of these results are doubtful; see the notes after them."], "r²SCAN+rVV10": {"reaction_energy_eV": -2.46}, "notes_on_the_results": {"doubts": ["On its path the molecule comes near its periodic image, so the values include that contact.", "Its reaction energy is that of a lower form of the product, to which no way was calculated."]}}], "notes_on_the_results": {"doubts": ["The bound molecule comes within 2.5 Å of its periodic image, so its energy includes that contact.", "The bound molecule has a bond far longer than in the gas (Ru–C, by 97%), so it's only loosely called whole. Its binding, and the barriers that count from it, are those of a molecule that has already opened or partly come apart."]}}, "SiOCH": {"cell": "1.45 nm², 109 atoms before the gas, 1×1 k-points and 540 eV", "whole_molecule": {"held_by": "no bond or hydrogen bond, going by distances", "shortest_distances_Å": {"its C to the face's H": 2.1}, "bader_charge_of_the_bound_molecule_e": 0.03, "binding_energy_eV": {"r²SCAN+rVV10": -0.84, "rev-vdW-DF2": -0.77, "optB88-vdW": -1.1, "HSE06-D3(BJ)": -0.97, "ωB97M-V": -0.9, "spread": "0.33 eV (39%)"}, "vibrations": "calculated", "desorption": {"log10_prefactor_per_second_at_250_C": 17.3, "log10_rate_constant_per_second": {"r²SCAN+rVV10": [8.6, 10.3], "rev-vdW-DF2": [9.3, 10.9, 11.9], "optB88-vdW": [5.5, 7.8, 9.3], "HSE06-D3(BJ)": [7.0, 9.0, 10.3], "ωB97M-V": [7.8, 9.6, 10.8]}}}, "fastest_reaction_by_r²SCAN+rVV10_at_250_C": {"equation": "O–H* + Ru(EtCp)₂ → O–Ru(EtCp)* + EtCpH", "doubts": ["Some of these results are doubtful; see the notes after them."], "sort": "exchange of its EtCp with the face's O–H", "lengths_at_its_top_Å": {"O–H, parting": 1.24, "H–C, forming": 1.35, "Ru–O, forming": 2.17}, "reaction_energy_with_the_by_product_in_the_gas_eV": {"r²SCAN+rVV10": 1.98, "rev-vdW-DF2": 1.89, "optB88-vdW": 1.57, "HSE06-D3(BJ)": 1.96, "ωB97M-V": 2.02, "spread": "0.45 eV (23%)"}, "desorption_barrier_of_the_by_product_eV": {"r²SCAN+rVV10": 1.73, "rev-vdW-DF2": 1.62, "optB88-vdW": 1.71, "HSE06-D3(BJ)": 1.57, "ωB97M-V": 1.57, "spread": "0.16 eV (9%)"}, "vibrations": "calculated", "log10_prefactor_per_second_at_250_C": 12.2, "notes_on_the_results": {"doubts": ["A stretch of its way has no located saddle, and a higher one may lie there."]}}}}, "inhibitor_on_the_clean_surfaces": {"NiSi(010)": {"cell": "1.13 nm², 80 atoms before the gas, 3×3 k-points and 510 eV", "whole_molecule": {"held_by": "1 bond between its N and the face's Si", "shortest_distances_Å": {"its N to the face's Si": 2.02}, "its_most_stretched_bond": "Si–N, by 7%", "bader_charge_of_the_bound_molecule_e": -0.09, "binding_energy_eV": {"r²SCAN+rVV10": -1.54, "rev-vdW-DF2": -1.28, "optB88-vdW": -1.33, "spread": "0.26 eV (17%)"}, "vibrations": "calculated", "desorption": {"log10_prefactor_per_second_at_250_C": 19.2, "log10_rate_constant_per_second": {"r²SCAN+rVV10": [1.9, 5.2, 7.4], "rev-vdW-DF2": [5.0, 7.7, 9.5], "optB88-vdW": [4.4, 9.1]}}}, "fastest_reaction_by_r²SCAN+rVV10_at_250_C": {"equation": "SiMe₃(NMe₂) → C₅H₁₄NSi* + H*, by C–H scission", "doubts": ["Some of these results are doubtful; see the notes after them."], "sort": "scission of one of its C–H bonds", "lengths_at_its_top_Å": {"C–H, parting": 1.59}, "bader_charge_of_the_gas's_atoms_at_its_end_e": -1.46, "reaction_energy_eV": {"r²SCAN+rVV10": -2.61, "rev-vdW-DF2": -2.12, "optB88-vdW": -2.16, "spread": "0.49 eV (19%)"}, "vibrations": "calculated", "log10_prefactor_per_second_at_250_C": 12.3, "notes_on_the_results": {"doubts": ["Its reaction energy is that of a lower form of the product, to which no way was calculated."]}}, "other_reactions": [{"equation": "SiMe₃(NMe₂) → SiMe₃* + NMe₂*", "r²SCAN+rVV10": {"reaction_energy_eV": -1.54}, "notes_on_the_results": {"doubts": ["At 250 °C its product mostly falls back."]}}]}, "SiOCH": {"cell": "1.45 nm², 109 atoms before the gas, 1×1 k-points and 540 eV", "whole_molecule": {"held_by": "1 hydrogen bond between its N and the face's H", "shortest_distances_Å": {"its N to the face's H": 1.68}, "bader_charge_of_the_bound_molecule_e": 0.08, "binding_energy_eV": {"r²SCAN+rVV10": -0.84, "rev-vdW-DF2": -0.79, "optB88-vdW": -0.98, "HSE06-D3(BJ)": -0.88, "ωB97M-V": -0.82, "spread": "0.19 eV (23%)"}, "vibrations": "calculated", "desorption": {"log10_prefactor_per_second_at_250_C": 18.2, "log10_rate_constant_per_second": {"r²SCAN+rVV10": [9.3, 11.0, 12.2], "rev-vdW-DF2": [9.9, 11.5, 12.6], "optB88-vdW": [7.6, 9.7, 11.0], "HSE06-D3(BJ)": [8.8, 10.6, 11.8], "ωB97M-V": [9.5, 11.2, 12.3], "spread": [2.3, 1.8, 1.6]}}}, "fastest_reaction_by_r²SCAN+rVV10_at_250_C": {"equation": "O–H* + SiMe₃(NMe₂) → O–SiMe₃* + HNMe₂", "sort": "exchange of its NMe₂ with the face's O–H", "lengths_at_its_top_Å": {"O–H, parting": 1.65, "H–N, forming": 1.05, "Si–O, forming": 2.31}, "reaction_energy_with_the_by_product_in_the_gas_eV": {"r²SCAN+rVV10": -1.0, "rev-vdW-DF2": -0.93, "optB88-vdW": -1.06, "HSE06-D3(BJ)": -1.07, "ωB97M-V": -1.02, "spread": "0.14 eV (14%)"}, "desorption_barrier_of_the_by_product_eV": {"r²SCAN+rVV10": 0.41, "rev-vdW-DF2": 0.4, "optB88-vdW": 0.57, "HSE06-D3(BJ)": 0.46, "ωB97M-V": 0.45, "spread": "0.17 eV (41%)"}, "vibrations": "calculated", "log10_prefactor_per_second_at_250_C": 11.9}}}, "inhibitor_layers": {"NiSi(010)": {"form": "a layer of SiC₅H₁₄N from SiMe₃(NMe₂), held by C–Si and N–Si bonds (SiMe₃(NMe₂) → SiC₅H₁₄N* + ½ H₂)", "doubts": ["Some of these results are doubtful; see the notes after them."], "molecules_in_the_cell": 1, "molecules_per_nm2": 0.9, "height_Å": 5.2, "bonds_to_the_face": {"C–Si": {"for_each_molecule": 1.0, "mean_Å": 1.9}, "N–Si": {"for_each_molecule": 1.0, "mean_Å": 2.02}}, "share_of_the_face_hidden_from_above": 0.38, "energy_of_adding_the_first_eV": {"r²SCAN+rVV10": -1.83, "rev-vdW-DF2": -1.48, "optB88-vdW": -1.51, "spread": "0.35 eV (19%)"}, "loss_by_heat": {"equation": "C₅H₁₄NSi* → CH₂* + C₄H₁₂NSi*", "doubts": ["Only the scission of one of each molecule's Si–C bonds was searched. Its other bonds may part far sooner.", "Some of these results are doubtful; see the notes after them."], "reaction_energy_eV": {"r²SCAN+rVV10": 1.13, "rev-vdW-DF2": 0.98, "optB88-vdW": 0.98, "spread": "0.15 eV (13%)"}, "vibrations": "calculated and estimated", "log10_rate_of_crossing_its_top_per_molecule_per_second": {"r²SCAN+rVV10": [-11.0, -6.3, -3.2], "rev-vdW-DF2": [-8.5, -4.3, -1.5], "optB88-vdW": [-8.5, -4.3, -1.5], "spread": [2.5, 2.0, 1.7]}, "notes_on_the_results": {"doubts": ["By r²SCAN+rVV10 at 250 °C its product mostly falls back, so its rate of crossing is an upper limit on its decomposing by this path.", "In C₅H₁₄NSi* → CH₂* + C₄H₁₂NSi* nothing was followed to the gas. Its products lie where the path ended, which may be far above their lowest places. So the molecule may decompose nearly as fast as it crosses that top."]}}, "notes_on_the_results": {"doubts": ["The layer that we call full hides 38% of the face, not counting the face's own groups, and has an opening 7.2 Å wide. Molecules in another form might fill that."]}}, "SiOCH": {"form": "a layer of SiC₃H₉ from SiMe₃(NMe₂), held by Si–O bonds, in place of some of the face's H (SiMe₃(NMe₂) + H* → SiC₃H₉* + C₂H₇N)", "doubts": ["Some of these results are doubtful; see the notes after them."], "molecules_in_the_cell": 1, "molecules_per_nm2": 0.7, "height_Å": 3.1, "bonds_to_the_face": {"Si–O": {"for_each_molecule": 1.0, "mean_Å": 1.65}}, "share_of_the_face_hidden_from_above": 0.2, "widest_opening_from_above_Å": 10.4, "face's_protons_left_in_the_cell": {"O–H": 1}, "energy_of_adding_the_first_eV": {"r²SCAN+rVV10": -1.0, "rev-vdW-DF2": -0.94, "optB88-vdW": -1.09, "HSE06-D3(BJ)": -1.1, "ωB97M-V": -1.03, "spread": "0.16 eV (16%)"}, "loss_by_H₂": {"equation": "C₃H₉Si* + H₂ → C₃H₁₀Si + H*", "reaction_energy_with_the_by_product_in_the_gas_eV": {"r²SCAN+rVV10": 1.37, "rev-vdW-DF2": 1.31, "optB88-vdW": 1.5, "HSE06-D3(BJ)": 1.38, "ωB97M-V": 1.38, "spread": "0.19 eV (14%)"}, "vibrations": "calculated", "log10_rate_per_molecule_per_second": {"r²SCAN+rVV10": [-27.3, -21.4, -17.4], "rev-vdW-DF2": [-26.5, -20.7, -16.8], "optB88-vdW": [-27.1, -21.2, -17.2], "HSE06-D3(BJ)": [-27.5, -21.5, -17.5], "ωB97M-V": [-28.8, -22.6, -18.4], "spread": [2.3, 1.9, 1.6]}}, "notes_on_the_results": {"doubts": ["One more molecule can be added, and only our criterion on its energy stops the layer there."]}}}, "precursor_on_a_full_layer": {"NiSi(010)": {"cell": "1.13 nm², with 101 atoms in the slab and its layer, 2×2 k-points and a cutoff of 510 eV", "not_searched": ["No further reaction was searched, since in the learned potential the precursor reacts freely with the face itself."], "whole_molecule": {"held_by": "no bond or hydrogen bond, going by distances", "shortest_distances_Å": {"its H to the face's Ni": 2.29}, "height_of_its_Ru_above_the_undisturbed_layer's_highest_heavy_atom_Å": 0.0, "bader_charge_of_the_bound_molecule_e": -0.09, "binding_energy_eV": {"r²SCAN+rVV10": -1.16, "rev-vdW-DF2": -1.09, "optB88-vdW": -1.43, "spread": "0.34 eV (29%)"}, "vibrations": "estimated", "desorption": {"log10_prefactor_per_second_at_250_C": 18.2, "log10_rate_constant_per_second": {"r²SCAN+rVV10": [5.7, 8.1, 9.7], "rev-vdW-DF2": [6.5, 8.8, 10.3], "optB88-vdW": [2.5, 5.6, 7.6], "spread": [4.0, 3.2, 2.7]}}}}, "SiOCH": {"cell": "1.45 nm², with 121 atoms in the slab and its layer, 1×1 k-points and a cutoff of 540 eV", "whole_molecule": {"held_by": "no bond or hydrogen bond, going by distances", "shortest_distances_Å": {"its C to the face's H": 2.61}, "height_of_its_Ru_above_the_undisturbed_layer's_highest_heavy_atom_Å": 0.3, "bader_charge_of_the_bound_molecule_e": 0.01, "binding_energy_eV": {"r²SCAN+rVV10": -0.72, "rev-vdW-DF2": -0.67, "optB88-vdW": -0.98, "HSE06-D3(BJ)": -0.82, "ωB97M-V": -0.82, "spread": "0.31 eV (43%)"}, "vibrations": "estimated", "desorption": {"log10_prefactor_per_second_at_250_C": 18.2, "log10_rate_constant_per_second": {"r²SCAN+rVV10": [10.9, 12.4, "at once"], "rev-vdW-DF2": [11.6, 12.9, "at once"], "optB88-vdW": [7.9, 9.9, 11.2], "HSE06-D3(BJ)": [9.7, 12.5], "ωB97M-V": [9.7, 12.5]}}}, "fastest_reaction_by_r²SCAN+rVV10_at_250_C": {"equation": "O–H* + Ru(EtCp)₂ → O–Ru(EtCp)* + EtCpH", "sort": "exchange of its EtCp with the face's O–H", "lengths_at_its_top_Å": {"O–H, parting": 1.26, "H–C, forming": 1.35, "Ru–O, forming": 2.14}, "reaction_energy_with_the_by_product_in_the_gas_eV": {"r²SCAN+rVV10": 2.46, "rev-vdW-DF2": 2.47, "optB88-vdW": 2.09, "HSE06-D3(BJ)": 2.47, "ωB97M-V": 2.47, "spread": "0.38 eV (15%)"}, "desorption_barrier_of_the_by_product_eV": {"r²SCAN+rVV10": 1.43, "rev-vdW-DF2": 1.43, "optB88-vdW": 1.5, "HSE06-D3(BJ)": 1.28, "ωB97M-V": 1.28, "spread": "0.22 eV (15%)"}, "vibrations": "estimated", "log10_prefactor_per_second_at_250_C": 12.8}}}, "precursor_on_a_layer_with_one_molecule_missing": {"NiSi(010)": "The cell holds one molecule, so this is the clean surface.", "SiOCH": "The cell holds one molecule, so this is the clean surface."}, "comparison": {"about": "These are calculated steps on ideal slabs, and no forecast of whether or where a film grows, even where the methods agree. A rule that we built on such steps called 22 of 50 published cases of selective deposition rightly (44%), where always saying “no selectivity” gets 25. What follows comes from the same states as the rates above. The precursor's uptake is how often an empty site gains it for at least a second. Where the bound molecule stays that long, every collision is assumed to count, less any that a calculated saddle before that state turns back. Otherwise it's the collisions times the chance of its likeliest reaction that leaves its central atom there. It has a range where a product can fall back or carry that atom off, or where the whole molecule, if it ignored its neighbours, would fill most sites but leaves within a second, as the further step that uses that state up takes a second or no time. Where r²SCAN+rVV10 has a by-product leave within that second, its calculated exit is the further step, and gives no range. By our own criterion the inhibitor stays where a lone molecule takes the layer's form within 100 s at 100 Pa, and then can't return to the gas within a second. A form that loses an H to a metal, or an acidic one to a bare metallic nitride's N or a metal's adsorbed O (whose hop to the metal is assumed), stays instead unless it's over 0.2 eV uphill in free energy, with that H adsorbed or gone as H₂ at 0.1 Pa, and always where we lack the H's energy. The layer is then taken to be complete, unless heat removes one of its molecules, or takes one over the top of a scission on a metal (other than a β hydrogen's), within a second, which may only thin it, and the precursor then has no rate. Nor has it where a form that wouldn't last crosses such a top, or loses one of two fragments other than H, sooner than it returns to the gas. Otherwise, where no form stays the surface is taken to be clean, though a few molecules may still break there, and where only another form does, whose layer wasn't calculated, the precursor has no rate. A layer is full by our own cut-off on what a further molecule gains, and a missing molecule's site is as it was before the inhibitor came. Further bonds, cross-links and reactions of a molecule's leftover ligands are left out, and only a few sorts of loss were searched. A form that has given off a by-product is assumed not to return, though on a hydroxylated oxide it might, by taking a neighbouring OH's proton.", "the_inhibitor's_fate": {"NiSi(010)": {"note": "These leave out a possible way of decomposing, which wasn't searched.", "r²SCAN+rVV10": ["stays", "stays", "stays"], "rev-vdW-DF2": ["stays", "stays", "stays"], "optB88-vdW": ["stays", "stays", "stays"]}, "SiOCH": {"note": "These leave out its decomposition, which has no calculated rate.", "r²SCAN+rVV10": ["stays", "stays", "stays"], "rev-vdW-DF2": ["stays", "stays", "stays"], "optB88-vdW": ["stays", "stays", "stays"], "HSE06-D3(BJ)": ["stays", "stays", "stays"], "ωB97M-V": ["stays", "stays", "stays"]}}, "log10_of_the_precursor's_uptake_on_NiSi(010)_over_that_on_SiOCH": {"without the inhibitor": {"r²SCAN+rVV10": ["18.8 to 22.8", 18.6, 15.6], "rev-vdW-DF2": ["19.1 to 22.0", 17.8, 15.0], "optB88-vdW": ["14.4 to 18.1", 14.7, 12.4], "spread": [4.7, 3.9, 3.2]}}, "at_250_C": {"the inhibitor": "By r²SCAN+rVV10, on NiSi(010) the inhibitor stays, and on SiOCH it stays. On NiSi(010) the layer that we call full hides only 38% of the face, not counting any groups of the face's own. On NiSi(010) the layer may decompose far sooner than calculated, by a scission that wasn't searched. On NiSi(010) no rate is given for the layer's loss by H₂. On SiOCH one more molecule would still lower the free energy, by about 0.4 eV, so a real layer may be denser, and may block better. On SiOCH the layer that we call full hides only 20% of the face, not counting any groups of the face's own. On SiOCH no rate is given for the layer's loss by heat.", "without the inhibitor": "By r²SCAN+rVV10, on NiSi(010) the precursor binds by 2.3 eV and stays, and is assumed to be taken up at every collision, which is an upper limit, as any barrier on its way in is left out. On NiSi(010) its bound state already has a bond far longer than in the gas, and so is partly reacted. On SiOCH the precursor is taken up by reacting (O–H* + Ru(EtCp)₂ → O–Ru(EtCp)* + EtCpH), at under 10^-10 s⁻¹. On SiOCH part of that reaction's way has no calculated top, so the rate may be too high. Its calculated uptake is at least tenfold faster on NiSi(010) by all 3 methods."}}, "run_times": {"about": "Measured hours of all the calculations that this pair draws on, most of which other records share. A card is a GPU.", "programs": ["dft", "dft", "PET-MAD-S 1.6.0", "simple-dftd3 1.7"], "r²SCAN+rVV10": {"core_hours": 1578.64, "card_hours": 0.04}, "rev-vdW-DF2": {"core_hours": 77.58}, "optB88-vdW": {"core_hours": 74.18}, "HSE06-D3(BJ)": {"core_hours": 0.42, "card_hours": 0.15}, "ωB97M-V": {"core_hours": 1.03, "card_hours": 0.32}, "searches, and other runs": {"core_hours": 359.33, "card_hours": 0.13}}}